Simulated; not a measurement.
{"formula": "Ti3FePd12", "space_group": "P-6m2", "property": "altermagnetism and spin splitting", "method": {"name": "r²SCAN", "program": "dft", "known_error": "Its classing of a given order agreed with a second analysis for all 137 antiferromagnets in our tests, so it is as sure as the calculated order and structure."}, "notes": ["These values belong to the calculated collinear order, which may well not be the real one, and another order would have others.", "The remaining notes are on the crystal's structure and ground state.", "r²SCAN puts the magnetic metals Cr, Fe and Co too low in energy beside many of their compounds, so one that has been made can seem unstable, most of all where that element is among its competing phases.", "r²SCAN can give a metal moments that are too large, or that the real one lacks, and can choose the wrong order."], "caution": "The crystal's structure or ground state is in some doubt; see the notes after the results.", "values": {"is_altermagnet": false, "largest_spin_moment_within_a_sphere_μB": 3.65}, "structure": {"cell": {"a": 5.507, "c": 8.944}, "sites": [["Ti", "1a", 0, 0, 0], ["Ti", "2h", "1/3", "2/3", 0.2507], ["Fe", "1f", "2/3", "1/3", 0.5], ["Pd", "3j", 0.4996, 0.5004, 0], ["Pd", "3k", 0.1671, 0.8329, 0.5], ["Pd", "6n", 0.8337, 0.1663, 0.2496]], "relaxed_in": "r²SCAN", "starting_structure": "a calculated one, made by putting other elements into a structure from the Materials Project or the Crystallography Open Database and relaxing it with the learned potential PET-OMat"}, "ground_state": {"method": "r²SCAN", "program": "dft", "energy_above_hull_meV_per_atom": 2, "magnetic_order": "antiferromagnetic"}, "notes_on_the_results": {"notes": ["In the calculated order, spins are opposed in 2/3 of the Fe–Fe pairs at 5.51 Å. The real crystal's pattern can be another.", "It isn't an altermagnet, since a translation takes one spin's atoms to the other's, which makes the two spins' bands the same at every k-point. None of the orders that were searched is one.", "The remaining notes are on the crystal's structure and ground state.", "A non-collinear magnetic order, of which none was calculated, is likely to be lower."]}}